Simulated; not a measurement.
{"subject": "Segregation of Cu in place of Ru to the Σ9 (221)[1-10] symmetric tilt boundary of RuAl (CsCl type)", "series": ["Guests in place of Ru at the Σ9 (221)[1-10] symmetric tilt boundary of RuAl (CsCl type), in which the guest changes", "Cu in place of Ru at the grain boundaries of RuAl (CsCl type), in which the boundary changes"], "method": "Plane-wave PAW r²SCAN, at a cutoff of 450 eV, with no spin–orbit coupling, zero-point energy or entropy. The periodic cell has 144 sites and one guest for every 0.80 nm² of the boundary, 8.9 Å from its images. Its size is fixed, and its second boundary, whose atoms are held, is 12.2 Å away. The learned potential PET-MAD proposed forms at the boundary from 36 starts. r²SCAN relaxed 4 of those forms, mostly the likeliest to be lowest. The perfect crystal, in a cell of 128 sites, was searched likewise. Throughout, the perfect crystal included, the guest replaces one Ru atom. It may prefer another sort of site, which isn't compared here. A guest beside a vacancy wasn't tried, and a large one may lie lower there. Relaxations ran to 0.015 eV/Å, looser than the program's default, on 5 k-points with a Gaussian smearing of 0.25 eV. Each energy is a single point on 30 k-points, at a smearing of 0.15 eV, with a search for lower electronic states, extrapolated to no smearing. In those the program solves a few k-points and interpolates to the rest, which isn't its default, and the search's trials take a coarser mesh. The other cells' meshes are about as dense. The other methods are such single points on r²SCAN's lowest structures, scaled to their own volume of RuAl: PBEsol (360 eV, lengths × 0.9975) and RPBE (360 eV, lengths × 1.0131). Neighbours are an element's atoms up to 1.25 times as far as its nearest. A segregation energy is a form's energy less that of the guest's lowest form in the perfect crystal, so a negative one means that the boundary binds it. Whether the guest would dissolve or precipitate isn't tested.", "known_errors": "In our tests on 6 cases in conducting compounds, twice the area moved the lowest segregation energy by 0.03 eV on average (3% of the mean size, and at most 0.05 eV), and the change in the work of separation by 0.02 eV on average (2% of the mean size, and at most 0.03 eV). Harder searches on other potentials found a form over 0.05 eV lower, in the bulk or at the boundary, in 1 of 20 random cases, and on the faces in 1 of 20. The wider cells were of NiAl, RuAl and TiN, the searches were in those, ZrN and TaN, and neither had a silicide or an antisite.", "lab_check": "Too few measurements could be compared to pass or fail our segregation energies in conducting compounds. Against the only one, a loosely measured free energy in NiAl, r²SCAN bound the guest too strongly, by 438% of the measured size.", "clean_boundary": {"method": "r²SCAN", "crystal": "CsCl type", "sigma": 9, "disorientation_deg": 38.94, "energy_J_m2": 1.582, "excess_volume_A": 0.28, "work_of_separation_J_m2": 3.98, "roomiest_hole_radius_A": 2.03, "roomiest_hole_radius_in_the_bulk_A": 1.67, "repeat_in_coincidence_cells": 1, "found_by": "A search of 1,009 trials on interatomic potentials, ranked by the learned PET-MAD, varied the grains' slide, the boundary's number of atoms and its repeat, at the crystal's composition. r²SCAN relaxed the lowest candidates, and this is the lowest of those that ended soundly, or the simplest that ties with it. Another form lies within 3% of its energy."}, "in_the_perfect_crystal": [{"form": "in place of Ru", "r²SCAN": {"site_without_the_guest": {"neighbours": "8 Al at a mean 2.58 Å and 6 Ru at a mean 2.98 Å", "Voronoi_volume_A3": 13.3}, "guest_to_neighbours_A": {"Al": [2.64, 2.64, 2.64, 2.64, 2.64, 2.64, 2.64, 2.64], "Ru": [2.93, 2.93, 2.93, 2.93, 2.93, 2.93]}, "guest_Voronoi_volume_A3": 13.7, "largest_move_of_the_host_A": 0.06, "guest_Bader_charge_e": -0.72}}], "at_the_boundary": [{"form": "in place of Ru, 2.9 Å from the plane", "such_places_per_nm2": 7.49, "r²SCAN": {"site_without_the_guest": {"neighbours": "8 Al at a mean 2.68 Å and 6 Ru at a mean 2.94 Å", "Voronoi_volume_A3": 14.0}, "guest_to_neighbours_A": {"Al": [2.62, 2.62, 2.64, 2.67, 2.67, 2.68, 2.68], "Ru": [2.75, 2.76, 2.82, 2.9, 2.9, 2.97]}, "guest_Voronoi_volume_A3": 14.2, "largest_move_of_the_host_A": 0.27, "guest_Bader_charge_e": -0.5, "segregation_energy_eV": -0.18}}, {"form": "in place of Ru, 1.3 Å from the plane", "such_places_per_nm2": 7.49, "r²SCAN": {"site_without_the_guest": {"neighbours": "7 Al at a mean 2.64 Å and 5 Ru at a mean 2.82 Å", "Voronoi_volume_A3": 13.8}, "guest_to_neighbours_A": {"Al": [2.46, 2.51, 2.56, 2.75, 2.75, 2.82, 2.82], "Ru": [2.52, 2.77, 2.78, 2.82, 3.12]}, "guest_Voronoi_volume_A3": 14.0, "largest_move_of_the_host_A": 0.14, "guest_Bader_charge_e": -0.68, "segregation_energy_eV": -0.03}}, {"form": "in place of Ru, 2.2 Å from the plane (the tightest site)", "such_places_per_nm2": 7.49, "r²SCAN": {"site_without_the_guest": {"neighbours": "7 Al at a mean 2.52 Å and 6 Ru at a mean 3.03 Å", "Voronoi_volume_A3": 13.3}, "guest_to_neighbours_A": {"Al": [2.36, 2.54, 2.54, 2.54, 2.63, 2.65, 2.65], "Ru": [2.81, 2.89, 2.89, 3.1, 3.1, 3.15]}, "guest_Voronoi_volume_A3": 13.8, "largest_move_of_the_host_A": 0.36, "guest_Bader_charge_e": -0.87, "segregation_energy_eV": 0.09}}, {"form": "in place of Ru, on the plane (the roomiest site)", "such_places_per_nm2": 3.75, "r²SCAN": {"site_without_the_guest": {"neighbours": "8 Al at a mean 2.62 Å and 6 Ru at a mean 3.06 Å", "Voronoi_volume_A3": 14.1}, "guest_to_neighbours_A": {"Al": [2.57, 2.57, 2.67, 2.67, 2.75, 2.75, 2.79, 2.79], "Ru": [2.9, 2.9, 3.08, 3.08, 3.08, 3.08]}, "guest_Voronoi_volume_A3": 14.8, "largest_move_of_the_host_A": 0.08, "guest_Bader_charge_e": -0.68, "segregation_energy_eV": 0.44}}], "lowest_form": {"segregation_energy_eV": {"r²SCAN": -0.18, "PBEsol": -0.17, "RPBE": -0.18}, "agreement": "The methods agree on the sign. In r²SCAN, PBEsol and RPBE the boundary binds the guest. They span 0.01 eV, or 6% of the largest."}, "cohesion": {"method": "The cell is parted at the weakest cut that was found for the clean boundary (others may be as weak) by 13 Å of vacuum, with a dipole correction, and relaxed. The change in the work of separation is the guest's energy on the faces less that in its lowest form at the boundary (Rice and Wang's measure), so a positive one strengthens it and a negative one embrittles it. This is ideal brittle parting, with no plasticity, and it matters only as far as the guest gathers there. r²SCAN relaxed 4 of the potential's forms on the faces.", "lab_check": "Too few measurements could be compared to pass or fail our changes to cohesion in conducting compounds. r²SCAN had the right sign for 0 of 2 guests that mechanical tests find to strengthen NiAl's boundaries, or for 2 of 2 with the guest left where the cut finds it. No other compound was checked.", "doubts": ["Some of these results are doubtful; see the notes after them."], "with_the_guest_in_its_lowest_form_on_or_just_under_either_face": {"form": "in place of Ru, in the outermost plane of a face that ends in Al and Ru", "r²SCAN": {"site_without_the_guest": {"neighbours": "4 Al at a mean 2.55 Å and 3 Ru at a mean 2.75 Å"}, "guest_to_neighbours_A": {"Al": [2.4, 2.49, 2.49, 2.53], "Ru": [2.8, 2.81, 2.81]}, "largest_move_of_the_host_A": 0.11, "guest_Bader_charge_e": -0.69, "change_in_work_function_eV": 0.01, "segregation_energy_eV": -1.15}, "change_in_work_of_separation_eV_per_guest": {"r²SCAN": -0.96, "PBEsol": -1.42, "RPBE": -1.18}, "at_this_coverage": {"r²SCAN": {"J_m2": -0.19, "percent_of_the_clean_work": -4.8}}, "agreement": "The methods agree on the sign. In r²SCAN, PBEsol and RPBE it lowers the work of separation of the boundary. They span 0.46 eV, or 32% of the largest."}, "with_the_guest_left_where_that_cut_finds_it": "That cut misses the guest, which stays 3.3 Å under a face.", "notes_on_the_results": {"doubts": ["In r²SCAN, PBEsol and RPBE, on the faces, the cell without the guest is magnetic, and the guest can change its moments.", "So its faces are metastable, and the value of a guest that disturbs them is unsure by up to about 0.4 eV."]}}, "structure": {"about": "The lowest form at the boundary, relaxed in r²SCAN, in Å, from the guest outwards. The boundary is normal to z.", "cell": [[6.328, 6.328, 0.0], [-6.328, 6.328, 0.0], [0.0, 0.0, 24.43]], "atoms": "Cu 0.00 0.00 0.00; Al 0.00 0.73 -2.52; Al 0.00 -2.12 -1.55; Al 0.00 2.19 1.49; Al -2.17 1.48 -0.52; Al 2.17 1.48 -0.52; Al -2.17 -1.49 0.52; Al 2.17 -1.49 0.52; Ru -1.93 0.56 1.88; Ru 1.94 0.56 1.88; Ru 0.00 -2.65 0.97; Ru -2.08 -0.66 -1.92; Ru 2.08 -0.66 -1.92; Ru 0.00 2.79 -1.00; Al 0.00 -0.72 3.41; Ru -2.10 -3.47 -1.01; Ru 2.10 -3.47 -1.01; Ru 0.00 -1.37 -3.99; Ru -2.11 2.15 -2.96; Ru 2.11 2.15 -2.96; Ru -4.22 0.03 0.17; Ru 4.22 0.03 0.16; Ru -2.08 3.55 0.97; Ru 2.09 3.55 0.97; Ru 2.12 -2.10 3.16; Ru -2.12 -2.10 3.16; Al 2.10 2.73 3.15; Al -2.10 2.73 3.15; Al 0.00 -3.59 3.13; Al 0.00 -4.84 -0.52; Al 0.00 4.86 0.49; Al -2.11 0.01 -4.42; Al 2.11 0.01 -4.42; Al 2.13 -4.16 1.48; Al -2.13 -4.16 1.48; Al -4.21 0.70 -2.41; Al 4.21 0.70 -2.41; Al -4.22 -2.05 -1.49; Al 4.22 -2.05 -1.49; Al -2.11 -2.74 -3.51; Al 2.11 -2.74 -3.51; Ru -2.15 0.59 4.42; Ru 2.15 0.59 4.42; Al 0.00 3.58 -3.50; Al 4.18 -0.66 2.90; Al -4.18 -0.66 2.90; Ru 0.00 1.46 -4.94; Ru 0.00 -4.21 -2.98; Al 0.00 2.17 4.83; Ru 0.00 4.29 3.16; Ru -4.21 -1.37 -3.97; Ru 4.21 -1.37 -3.97; Ru 0.00 5.65 -1.94; Ru 0.00 -2.78 5.33; Ru 0.00 -5.72 1.88; Ru 0.00 0.03 6.12; Al -2.10 -1.49 5.80; Al 2.10 -1.49 5.80; Al 0.00 -3.50 -5.39; Al -2.11 2.83 -5.38; Al 2.12 2.83 -5.38; Al 0.00 -0.57 -6.42; Ru -4.22 1.45 -4.91; Ru 4.22 1.45 -4.91; Al -2.10 -4.13 4.81; Al 2.10 -4.13 4.81; Ru 2.11 3.54 5.35; Ru -2.11 3.54 5.35; Ru -2.11 -2.07 -6.13; Ru 2.11 -2.07 -6.13; Ru -2.11 0.72 -6.88; Ru 2.11 0.72 -6.88; Ru 0.00 -5.76 4.42; Al -2.11 1.45 6.83; Al 2.11 1.45 6.83; Ru -4.23 0.01 6.07; Ru 4.23 0.01 6.07; Ru 0.00 4.26 -6.12; Al 0.00 4.82 5.81; Al 0.00 2.08 -7.40; Al -4.22 -0.57 -6.41; Al 4.22 -0.57 -6.41; Al 0.00 6.32 -4.43; Ru 0.00 2.82 7.33; Al 0.00 -2.06 7.79; Ru 0.00 -2.64 -7.80; Ru 2.11 -3.51 7.31; Ru -2.11 -3.51 7.31; Al 0.00 -4.88 6.83; Ru -2.11 -0.69 8.24; Ru 2.11 -0.69 8.24; Al 0.00 0.68 8.71; Al -4.22 2.08 -7.40; Al 4.22 2.08 -7.40; Ru 0.00 -5.61 -6.88; Ru -2.11 3.69 -7.80; Ru 2.11 3.69 -7.80; Ru 0.00 0.02 -9.07; Al -4.22 -2.06 7.80; Al 4.22 -2.06 7.80; Al -2.11 -1.37 -9.07; Al 2.11 -1.37 -9.07; Al -2.11 1.53 -9.07; Al 2.11 1.53 -9.07; Al -4.22 0.68 8.70; Al 4.22 0.68 8.70; Ru -2.11 2.13 9.26; Ru 2.11 2.13 9.26; Ru 0.00 5.64 8.24; Ru -4.22 0.02 -9.07; Ru 4.22 0.02 -9.07; Ru 0.00 -4.20 9.25; Al 0.00 -4.79 -9.07; Al 0.00 4.95 -9.07; Ru 0.00 -1.38 10.27; Al 2.11 -2.75 9.81; Al -2.11 -2.75 9.81; Al 0.00 3.58 9.82; Ru 0.00 -2.64 -10.33; Al 2.11 0.00 10.72; Al -2.11 0.00 10.72; Al 0.00 2.08 -10.74; Ru -2.11 3.69 -10.33; Ru 2.11 3.69 -10.33; Ru -4.22 -1.38 10.27; Ru 4.22 -1.38 10.27; Ru 0.00 1.44 11.20; Ru 2.11 0.71 -11.26; Ru -2.11 0.71 -11.26; Al -4.22 2.08 -10.74; Al 4.22 2.08 -10.74; Al 0.00 -0.57 -11.72; Ru 4.22 1.44 11.20; Ru -4.22 1.44 11.20; Al 0.00 -3.51 11.68; Al -2.11 2.82 11.68; Al 2.11 2.82 11.68; Ru 2.11 -2.08 -12.01; Ru -2.11 -2.08 -12.01; Al 0.00 6.33 10.72; Al 4.22 -0.57 -11.72; Al -4.22 -0.57 -11.72; Ru 0.00 -5.61 -11.26; Ru 0.00 4.25 -12.00"}, "run_times": ["relaxations with the learned potential PET-MAD, which propose the guest's sites, 3 runs (128 to 144 atoms): 42 to 103 s each on 16 vCPUs (AMD EPYC, Intel Xeon).", "r²SCAN relaxation, 8 runs (128 to 144 atoms): 93 to 553 s each on 8 vCPUs (AMD EPYC, Intel Xeon).", "r²SCAN single point, with a search for lower electronic states, in the DFT code, 6 runs (128 to 144 atoms): 162 to 1,762 s each on 16 vCPUs (AMD EPYC, Intel Xeon).", "PBEsol stresses of the perfect crystal, for its lattice, in the DFT code (2 atoms): 5 s on 16 vCPUs (AMD EPYC).", "PBEsol single point, with a search for lower electronic states, in the DFT code, 3 runs (128 to 144 atoms): 120 to 310 s each on 16 vCPUs (AMD EPYC, Intel Xeon).", "PBEsol single point, with a search for lower electronic states, in the DFT code, 2 runs (128 to 144 atoms): 17 to 43 s each on one H200.", "RPBE stresses of the perfect crystal, for its lattice, in the DFT code (2 atoms): 5 s on 16 vCPUs (AMD EPYC).", "RPBE single point, with a search for lower electronic states, in the DFT code, 3 runs (128 to 144 atoms): 109 to 816 s each on 16 vCPUs (AMD EPYC, Intel Xeon).", "RPBE single point, with a search for lower electronic states, in the DFT code, 3 runs (128 to 144 atoms): 21 to 49 s each on one H100.", "r²SCAN single point, with a search for lower electronic states, in the DFT code, 2 runs (144 atoms): 40 to 94 s each on one H200.", "r²SCAN relaxation, 4 runs (144 atoms): 481 to 926 s each on 16 vCPUs (AMD EPYC, Intel Xeon).", "r²SCAN relaxation, 2 runs (144 atoms): 20 s each on one H100.", "r²SCAN single point, with a search for lower electronic states, in the DFT code, 2 runs (144 atoms): 93 to 97 s each on one H100.", "PBEsol single point, with a search for lower electronic states, in the DFT code, 2 runs (144 atoms): 41 to 43 s each on one H100.", "RPBE single point, with a search for lower electronic states, in the DFT code (144 atoms): 45 s on one H200."]}